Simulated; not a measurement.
{"formula": "CsSrPrBr6", "space_group": "P-31c", "property": "effective masses", "method": {"name": "r²SCAN+rVV10 without spin–orbit coupling or phonons, as the bare bands' conductivity masses, averaged over each edge's carriers at 300 K", "program": "Our DFT code and BoltzTraP2 26.3.1"}, "notes": ["A carrier's mass is the harmonic mean over directions.", "The distance to the next band is the least at one k-point, among the states within 0.1 eV of the edge.", "Real 4f levels, which are left out, can lie within the gap, and then take the place of a band edge.", "Coordinates of k are in the reciprocal axes of the conventional cell.", "The remaining notes are on the crystal's structure and ground state.", "Pr is calculated as trivalent, with its 4f electrons held in the core, so their moment and levels are left out. Its PAW file is pslibrary's, regenerated with an added f projector that was set by agreement with VASP.", "The gap in r²SCAN+rVV10 is usually too narrow, but the 4f levels that are left out, above all Pr's and Tb's, can really lie inside a wide gap, and make the real one narrower still."], "caution": "Some of these results are doubtful; see the notes after them.", "structure": {"cell": {"a": 7.838, "c": 14.445}, "sites": [["Cs", "2b", 0, 0, 0], ["Sr", "2c", "1/3", "2/3", 0.25], ["Pr", "2d", "2/3", "1/3", 0.25], ["Br", "12i", 0.0109, 0.3916, 0.6312]], "relaxed_in": "r²SCAN+rVV10", "starting_structure": "a calculated one from the Alexandria database"}, "values": {"electron_mass_mₑ": 11, "electron_masses_by_direction_mₑ": {"in the ab plane": 10, "along c": 13}, "electron_density_of_states_mass_mₑ": 14, "effective_density_of_conduction_states_at_300_K_per_cm3": 1.4e+21, "conduction_bottom_at": "near k = (0.24, 0.24, 0.22)", "distance_to_the_next_conduction_band_eV": 0.0, "hole_mass_mₑ": 4.4, "hole_masses_by_direction_mₑ": {"in the ab plane": 11, "along c": 2.0}, "hole_density_of_states_mass_mₑ": 11, "effective_density_of_valence_states_at_300_K_per_cm3": 9.2e+20, "valence_top_at": "near k = (0.27, 0, 0)", "distance_to_the_next_valence_band_eV": 0.0}, "ground_state": {"method": "r²SCAN+rVV10", "program": "our DFT code", "energy_above_hull_meV_per_atom": 74, "magnetic_order_without_4f_moments": "none"}, "notes_on_the_results": {"notes": ["A check of the slopes at some points suggests that the interpolation makes the electrons about 9% too heavy."], "on_the_method": {"known_error": "We have no test on bands as narrow as its electrons' and holes', whose masses depend strongly on the functional, and whose real carriers often hop as small polarons."}}, "run_times": {"this_property": ["Our DFT code, r²SCAN+rVV10 single point with band energies, 5 runs (18 atoms, 18 k-points): from 16 s (bands at 12 k-points) to 58 s (bands at 320 k-points) on 16 vCPUs, summing to 3.1 min.", "Our DFT code, r²SCAN+rVV10 single point with band energies, 2 runs (18 atoms, 18 k-points): 18 s (bands at 3 k-points) and 24 s (bands at 2 k-points) on 4 vCPUs (Intel Xeon).", "BoltzTraP2, band interpolation and Boltzmann transport (18 atoms, 21 bands, 326 irreducible k-points): 7 s on 4 vCPUs (AMD EPYC).", "Together these used 53 vCPU-minutes."]}}